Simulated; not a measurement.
{"formula": "Eu2Re6S11", "space_group": "R-3c", "property": "magnetic ordering temperature, exchange couplings and magnons", "method": {"name": "r²SCAN+U (U = 5.4 eV on Eu) linear response, with a classical Monte Carlo", "program": "The DFT code and UppASD 6.0.2", "known_error": "It gave 0.5 to 2.9 times the measured one, and came within a quarter for none."}, "notes": ["These values belong to the calculated collinear order, which may well not be the real one, and another order would have others.", "The spins are turned slightly, with all the electrons free to relax, and the energy is mapped on E = −Σ J e·e over pairs of unit vectors, so a positive J favours parallel spins.", "The Curie–Weiss temperature is much rougher than an ordering temperature, and can have the wrong sign where couplings compete.", "A coupling's neighbours are the number of such pairs that an atom of its first site has, on average.", "With the same couplings, quantum spins S would have mean-field and Curie–Weiss temperatures (S + 1)/S times as large as these classical ones.", "The model leaves out the spins' dipolar energy, which matters where they order at a few kelvin.", "With a U the couplings and magnons may still be too strong. Classical spins order too low, which can hide that in the temperature.", "The values leave out spin–orbit coupling.", "The remaining notes are on the crystal's structure and ground state.", "r²SCAN can make the volume of a compound of divalent Eu 5% too small.", "r²SCAN puts europium's filled 4f states too high, so the real gap may be much wider than r²SCAN's.", "With spin–orbit coupling a gap in r²SCAN is usually too narrow, so it needn't be nearer the real one than the gap without.", "r²SCAN can choose the wrong magnetic order, or give one to a crystal that really has none."], "caution": "Some of these results are doubtful; see the notes after them.", "structure": {"cell": {"a": 9.068, "c": 31.553}, "sites": [["Eu", "12c", 0, 0, 0.1899], ["Re", "36f", 0.0288, 0.178, 0.4658], ["S", "12c", 0, 0, 0.0927], ["S", "18e", 0.7485, 0, 0.25], ["S", "36f", 0.0024, 0.3891, 0.1968]], "relaxed_in": "r²SCAN", "starting_structure": "a measured one from the Crystallography Open Database"}, "values": {"curie_temperature_K": 0.39, "mean_field_temperature_K": 4.5, "curie_weiss_temperature_K": 4.5, "model_keeps_the_order": true, "magnon_bandwidth_meV": 0.66, "mean_spins_with_what_they_induce_μB": {"Eu": 7.0}, "chief_couplings": [{"pair": "Eu–Eu", "distance_Å": 3.79, "neighbours": 1, "J_meV": 1.11}]}, "ground_state": {"method": "r²SCAN", "program": "dft", "energy_above_hull_meV_per_atom": 0, "magnetic_order": "ferromagnetic", "kind_of_order_is_decided_in_this_method": false}, "notes_on_the_results": {"notes": ["Europium's couplings are weak, so they can be sensitive to the PAW data, to the U, and to the orbitals on which that acts, which here are orthogonalised pseudo-atomic ones.", "In this calculation it is an insulator.", "All of one atom's couplings add up to: Eu +1.17 meV. The model fades them out between 7 and 14 Å, and each sum is of the faded ones, though the chief couplings are given whole.", "In the model this order is stable against every small turn, so no spiral, canting or other order lies lower.", "The order's stiffness depends on distant couplings, which fade out of the model between 7 and 14 Å, so the Monte Carlo's figure is rough.", "The magnons are from linear spin-wave theory without anisotropy, and the stiffness D of ħω = Dq² is 0.27 meV Å². That is an exchange stiffness A of 0.00 pJ/m. But the long waves depend too much on distant couplings for that to be given as a value.", "The response is on a k-mesh of 25 points, with a smearing of 0.05 eV.", "The remaining notes are on the crystal's structure and ground state.", "The magnetic order is undecided, since the lowest states are too close to rank with confidence.", "The ground state's band edges weren't searched for again with spin–orbit coupling, so its gap with that may be too wide."]}, "run_times": {"this_property": ["r²SCAN+U single point (38 atoms, 25 k-points, spin-polarised, light settings): 7 s on 16 vCPUs (AMD EPYC).", "r²SCAN+U single point with exchange couplings (38 atoms, 25 k-points, spin-polarised): 8.8 min on 16 vCPUs (Intel Xeon).", "UppASD, classical Heisenberg Monte Carlo temperature scan with the model's ground state and spin waves (4 spins and 112 couplings per cell, supercells of some thousands of spins): 2.5 min on 2 vCPUs (AMD EPYC).", "Together these used 2.5 vCPU-hours."]}}